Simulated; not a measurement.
{"series": "Responses to fields and strains: GaN with 4 Ca on cation sites and 4 X on cation sites, in a cell of 48 formula units, as a film at +2% strain", "what_changes": "the element X", "about": "These values are gathered from the members' own records, and the series may have further members that aren't given here. A pair of members is compared in the methods that have both. The methods disagree on it if two put it in opposite orders, each by more than any stated margin, and it's otherwise too close to tell if one is within that margin. Signs are counted likewise. A percentage is null where the mean size is within the margin. Agreement between methods doesn't show that they're right.", "quantities": [{"quantity": "the wurtzite phase's static permittivity along c", "methods_and_checks": ["DFT, for one domain at 0 K, from structures that the learned potential PET-MAD proposed. Each functional has its own relaxations. Against measurements, the static permittivity of stress-free cells in r²SCAN+rVV10 had errors of +0 to +1% (2 values) in GaN."], "members": [{"member": "Ti", "r²SCAN+rVV10": 13.31, "r²SCAN": 13.4, "PBEsol": 14.3, "LDA": 13.78}, {"member": "Zr", "r²SCAN+rVV10": 13.19, "r²SCAN": 13.28, "PBEsol": 14.12, "LDA": 13.62}, {"member": "Hf", "r²SCAN+rVV10": 12.78, "r²SCAN": 12.86, "PBEsol": 13.68, "LDA": 13.18}, {"member": "Si", "r²SCAN+rVV10": 11.22, "r²SCAN": 11.3, "PBEsol": 11.97, "LDA": 11.5}], "agreement": {"margin": 0.05, "all methods": {"on_each_member's_sign": {"agree": 4, "disagree": 0}, "on_each_pair's_order": {"agree": 6, "disagree": 0}}, "r²SCAN against r²SCAN+rVV10": {"on_each_member's_sign": {"agree": 4, "disagree": 0}, "on_each_pair's_order": {"agree": 6, "disagree": 0}, "mean_difference": 0.085, "mean_absolute_difference_as_percent_of_the_mean_size": 0.7, "mean_absolute_difference_in_changes_between_members_as_percent_of_their_mean_size": 0.6}, "PBEsol against r²SCAN+rVV10": {"on_each_member's_sign": {"agree": 4, "disagree": 0}, "on_each_pair's_order": {"agree": 6, "disagree": 0}, "mean_difference": 0.893, "mean_absolute_difference_as_percent_of_the_mean_size": 7.1, "mean_absolute_difference_in_changes_between_members_as_percent_of_their_mean_size": 11.2}, "LDA against r²SCAN+rVV10": {"on_each_member's_sign": {"agree": 4, "disagree": 0}, "on_each_pair's_order": {"agree": 6, "disagree": 0}, "mean_difference": 0.395, "mean_absolute_difference_as_percent_of_the_mean_size": 3.1, "mean_absolute_difference_in_changes_between_members_as_percent_of_their_mean_size": 9.0}}}, {"quantity": "the wurtzite phase's e33, in C/m²", "methods_and_checks": ["DFT, for one domain at 0 K, from structures that the learned potential PET-MAD proposed. Each functional has its own relaxations. This quantity wasn't checked against measurements in GaN."], "members": [{"member": "Ti", "r²SCAN+rVV10": 1.46, "r²SCAN": 1.4, "PBEsol": 1.47, "LDA": 1.53}, {"member": "Zr", "r²SCAN+rVV10": 1.52, "r²SCAN": 1.45, "PBEsol": 1.52, "LDA": 1.6}, {"member": "Hf", "r²SCAN+rVV10": 1.51, "r²SCAN": 1.43, "PBEsol": 1.5, "LDA": 1.58}, {"member": "Si", "r²SCAN+rVV10": 1.12, "r²SCAN": 1.06, "PBEsol": 1.11, "LDA": 1.17}], "agreement": {"margin": 0.015, "all methods": {"on_each_member's_sign": {"agree": 4, "disagree": 0}, "on_each_pair's_order": {"agree": 5, "disagree": 0, "too_close_to_tell": 1}}, "r²SCAN against r²SCAN+rVV10": {"on_each_member's_sign": {"agree": 4, "disagree": 0}, "on_each_pair's_order": {"agree": 5, "disagree": 0, "too_close_to_tell": 1}, "mean_difference": -0.0675, "mean_absolute_difference_as_percent_of_the_mean_size": 4.8, "mean_absolute_difference_in_changes_between_members_as_percent_of_their_mean_size": 5.6}, "PBEsol against r²SCAN+rVV10": {"on_each_member's_sign": {"agree": 4, "disagree": 0}, "on_each_pair's_order": {"agree": 5, "disagree": 0, "too_close_to_tell": 1}, "mean_difference": -0.0025, "mean_absolute_difference_as_percent_of_the_mean_size": 0.5, "mean_absolute_difference_in_changes_between_members_as_percent_of_their_mean_size": 5.6}, "LDA against r²SCAN+rVV10": {"on_each_member's_sign": {"agree": 4, "disagree": 0}, "on_each_pair's_order": {"agree": 5, "disagree": 0, "too_close_to_tell": 1}, "mean_difference": 0.0675, "mean_absolute_difference_as_percent_of_the_mean_size": 4.8, "mean_absolute_difference_in_changes_between_members_as_percent_of_their_mean_size": 7.2}}}, {"quantity": "the wurtzite phase's d33 with its plane clamped, in pm/V", "methods_and_checks": ["DFT, for one domain at 0 K, from structures that the learned potential PET-MAD proposed. Each functional has its own relaxations. This quantity wasn't checked against measurements in GaN."], "members": [{"member": "Ti", "r²SCAN+rVV10": 5.32, "r²SCAN": 5.14, "PBEsol": 5.71, "LDA": 5.57}, {"member": "Zr", "r²SCAN+rVV10": 5.77, "r²SCAN": 5.53, "PBEsol": 6.14, "LDA": 6.11}, {"member": "Hf", "r²SCAN+rVV10": 5.68, "r²SCAN": 5.43, "PBEsol": 6.0, "LDA": 5.94}, {"member": "Si", "r²SCAN+rVV10": 3.66, "r²SCAN": 3.48, "PBEsol": 3.83, "LDA": 3.81}], "agreement": {"margin": 0.05, "all methods": {"on_each_member's_sign": {"agree": 4, "disagree": 0}, "on_each_pair's_order": {"agree": 6, "disagree": 0}}, "r²SCAN against r²SCAN+rVV10": {"on_each_member's_sign": {"agree": 4, "disagree": 0}, "on_each_pair's_order": {"agree": 6, "disagree": 0}, "mean_difference": -0.213, "mean_absolute_difference_as_percent_of_the_mean_size": 4.2, "mean_absolute_difference_in_changes_between_members_as_percent_of_their_mean_size": 4.0}, "PBEsol against r²SCAN+rVV10": {"on_each_member's_sign": {"agree": 4, "disagree": 0}, "on_each_pair's_order": {"agree": 6, "disagree": 0}, "mean_difference": 0.312, "mean_absolute_difference_as_percent_of_the_mean_size": 6.1, "mean_absolute_difference_in_changes_between_members_as_percent_of_their_mean_size": 10.6}, "LDA against r²SCAN+rVV10": {"on_each_member's_sign": {"agree": 4, "disagree": 0}, "on_each_pair's_order": {"agree": 6, "disagree": 0}, "mean_difference": 0.25, "mean_absolute_difference_as_percent_of_the_mean_size": 4.9, "mean_absolute_difference_in_changes_between_members_as_percent_of_their_mean_size": 8.7}}}, {"quantity": "the wurtzite phase's thickness coupling kt², in %", "methods_and_checks": ["DFT, for one domain at 0 K, from structures that the learned potential PET-MAD proposed. Each functional has its own relaxations. This quantity wasn't checked against measurements in GaN."], "members": [{"member": "Ti", "r²SCAN+rVV10": 6.2, "r²SCAN": 5.7, "PBEsol": 6.2, "LDA": 6.5}, {"member": "Zr", "r²SCAN+rVV10": 7.0, "r²SCAN": 6.4, "PBEsol": 6.9, "LDA": 7.5}, {"member": "Hf", "r²SCAN+rVV10": 7.0, "r²SCAN": 6.4, "PBEsol": 6.9, "LDA": 7.4}, {"member": "Si", "r²SCAN+rVV10": 4.0, "r²SCAN": 3.5, "PBEsol": 3.8, "LDA": 4.2}], "agreement": {"margin": 0.15, "all methods": {"on_each_member's_sign": {"agree": 4, "disagree": 0}, "on_each_pair's_order": {"agree": 5, "disagree": 0, "too_close_to_tell": 1}}, "r²SCAN against r²SCAN+rVV10": {"on_each_member's_sign": {"agree": 4, "disagree": 0}, "on_each_pair's_order": {"agree": 5, "disagree": 0, "too_close_to_tell": 1}, "mean_difference": -0.55, "mean_absolute_difference_as_percent_of_the_mean_size": 9.1, "mean_absolute_difference_in_changes_between_members_as_percent_of_their_mean_size": 4.1}, "PBEsol against r²SCAN+rVV10": {"on_each_member's_sign": {"agree": 4, "disagree": 0}, "on_each_pair's_order": {"agree": 5, "disagree": 0, "too_close_to_tell": 1}, "mean_difference": -0.1, "mean_absolute_difference_as_percent_of_the_mean_size": 1.7, "mean_absolute_difference_in_changes_between_members_as_percent_of_their_mean_size": 6.1}, "LDA against r²SCAN+rVV10": {"on_each_member's_sign": {"agree": 4, "disagree": 0}, "on_each_pair's_order": {"agree": 5, "disagree": 0, "too_close_to_tell": 1}, "mean_difference": 0.35, "mean_absolute_difference_as_percent_of_the_mean_size": 5.8, "mean_absolute_difference_in_changes_between_members_as_percent_of_their_mean_size": 10.2}}}, {"quantity": "the wurtzite phase's C33, in GPa", "methods_and_checks": ["DFT, for one domain at 0 K, from structures that the learned potential PET-MAD proposed. Each functional has its own relaxations. Against measurements, the stiffness of stress-free cells in r²SCAN+rVV10 had errors of −2 to +5% (5 values) in GaN."], "members": [{"member": "Ti", "r²SCAN+rVV10": 274.0, "r²SCAN": 272.0, "PBEsol": 257.0, "LDA": 274.0}, {"member": "Zr", "r²SCAN+rVV10": 263.0, "r²SCAN": 262.0, "PBEsol": 247.0, "LDA": 263.0}, {"member": "Hf", "r²SCAN+rVV10": 265.0, "r²SCAN": 264.0, "PBEsol": 249.0, "LDA": 266.0}, {"member": "Si", "r²SCAN+rVV10": 307.0, "r²SCAN": 304.0, "PBEsol": 289.0, "LDA": 309.0}], "agreement": {"margin": 1.5, "all methods": {"on_each_member's_sign": {"agree": 4, "disagree": 0}, "on_each_pair's_order": {"agree": 6, "disagree": 0}}, "r²SCAN against r²SCAN+rVV10": {"on_each_member's_sign": {"agree": 4, "disagree": 0}, "on_each_pair's_order": {"agree": 6, "disagree": 0}, "mean_difference": -1.75, "mean_absolute_difference_as_percent_of_the_mean_size": 0.6, "mean_absolute_difference_in_changes_between_members_as_percent_of_their_mean_size": 5.0}, "PBEsol against r²SCAN+rVV10": {"on_each_member's_sign": {"agree": 4, "disagree": 0}, "on_each_pair's_order": {"agree": 6, "disagree": 0}, "mean_difference": -16.8, "mean_absolute_difference_as_percent_of_the_mean_size": 6.0, "mean_absolute_difference_in_changes_between_members_as_percent_of_their_mean_size": 5.0}, "LDA against r²SCAN+rVV10": {"on_each_member's_sign": {"agree": 4, "disagree": 0}, "on_each_pair's_order": {"agree": 6, "disagree": 0}, "mean_difference": 0.75, "mean_absolute_difference_as_percent_of_the_mean_size": 0.3, "mean_absolute_difference_in_changes_between_members_as_percent_of_their_mean_size": 5.0}}}]}